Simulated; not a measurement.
{"formula": "SrSc2F8", "space_group": "C2/m", "property": "spin–orbit splittings at the band edges", "method": {"name": "r²SCAN with spin–orbit coupling", "program": "dft", "known_error": "In our tests on 11 semiconductors with no atom heavier than tellurium, r²SCAN's split-off energies were typically 5% under the measured ones (in Carrier and Wei, arXiv:cond-mat/0403409), while its gaps are usually too narrow, and its spin splittings have had only one test against measurement (Sakano et al., arXiv:1205.3005)."}, "notes": ["The bands, and so the gap, were made self-consistent with spin–orbit coupling, with no atom moved.", "The crystal has an inversion, which with time reversal keeps every level twofold, so no band's spins are split.", "Coordinates of k are in the reciprocal axes of the conventional cell.", "The remaining notes are on the crystal's structure and ground state.", "The gap of a halide in r²SCAN is typically 25 to 35% too narrow, by our tests."], "structure": {"cell": {"a": 6.547, "b": 9.784, "c": 4.026, "beta": 100.07}, "sites": [["Sr", "2a", 0, 0, 0], ["Sc", "4h", 0, 0.3237, 0.5], ["F", "4g", 0, 0.2593, 0], ["F", "4i", 0.3928, 0, 0.2216], ["F", "8j", 0.1894, 0.1388, 0.5674]], "relaxed_in": "r²SCAN", "starting_structure": "a calculated one from the Alexandria database"}, "values": {"r²SCAN_gap_without_the_coupling_eV": 6.25, "r²SCAN_gap_with_the_coupling_eV": 6.25, "valence_top_at": "zone-boundary point k = (0, 1, 0.5)", "conduction_bottom_at": "Γ", "valence_spin_splitting_meV": 0, "valence_spin_splitting_coefficient_α_eV_Å": 0, "conduction_spin_splitting_meV": 0, "conduction_spin_splitting_coefficient_α_eV_Å": 0}, "ground_state": {"method": "r²SCAN", "program": "dft", "energy_above_hull_meV_per_atom": 13, "magnetic_order": "none"}, "notes_on_the_results": {"notes": ["Without the coupling, neither edge is a threefold level that lies clear of the other bands, so no split-off energy is given."]}, "run_times": {"this_property": ["r²SCAN+SOC single point with band energies (11 atoms, 80 k-points, with a search for the band edges over many further k-points): 8 s on 16 vCPUs (AMD EPYC)."]}}